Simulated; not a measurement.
{"formula": "TiGaAl2", "space_group": "I4/mmm", "property": "relaxed structure and formation energy", "method": {"name": "r²SCAN", "program": "dft", "known_error": "On alloys and other crystals with few anions or none in our tests, it missed measured formation enthalpies by 0.05 eV per atom and volumes by 1.5% on average. Its competing phases and elements may have used any of our builds. Put on one zero, their energies agreed within 0.13 meV per atom in nine of ten, but about one magnetic run in fifty ended in another state."}, "notes": ["A learned potential took the relaxation's first steps, and DFT finished it. No distortion of lower symmetry was looked for, except any that an order of spins or orbitals brings, so the crystal may be unstable against one.", "The hull is built from a list of measured and predicted phases of these elements, in the same method. Most of those were relaxed by a learned potential and then loosely by DFT, which in a few left the potential's cell as it was.", "In our tests the cohesive energies of 22 transition metals missed by 0.4 eV per atom on average, and a compound carries its elements' errors in proportion.", "The states at the Fermi level are averaged over about 0.1 eV.", "The formation energy is relative to ω-Ti (lower in r²SCAN than its usual form), α-Ga and fcc Al.", "Our list of phases has no other structure of this formula, so none was compared."], "structure": {"cell": {"a": 3.793, "c": 8.684}, "sites": [["Ti", "2a", 0, 0, 0], ["Ga", "2b", 0, 0, 0.5], ["Al", "4d", 0, 0.5, 0.25]], "relaxed_in": "r²SCAN", "before_relaxation": {"source": "a calculated one, made by putting other elements into a structure from the Materials Project or the Crystallography Open Database and relaxing it with the learned potential PET-OMat", "space_group": "I4/mmm", "cell": {"a": 3.828, "c": 8.727}, "sites": [["Ti", "2a", 0, 0, 0], ["Ga", "2b", 0, 0, 0.5], ["Al", "4d", 0, 0.5, 0.25]]}}, "values": {"formation_energy_eV_per_atom": -0.44, "energy_above_hull_meV_per_atom": 0, "cohesive_energy_eV_per_atom": 4.12, "band_gap_eV": 0.0, "states_at_fermi_level_per_eV_per_atom": 0.36, "unenhanced_sommerfeld_coefficient_mJ_per_K2_per_mol_of_atoms": 0.85, "density_g_per_cm3": 4.56, "volume_Å3_per_atom": 15.61, "magnetic_order": "none", "dimensions_of_bonding": 3, "is_polar": false, "nearest_neighbours_Å": {"Al–Al": 2.68, "Ti–Ga": 2.68}, "neighbours": {"Ti": "4 Ga at 2.68 Å and 8 Al at 2.88 Å [cuboctahedron]", "Ga": "4 Ti at 2.68 Å and 8 Al at 2.88 Å [cuboctahedron]", "Al": "4 Al at 2.68 Å, 4 Ti at 2.88 Å and 4 Ga at 2.88 Å [cuboctahedron]"}, "shortest_distances_of_other_pairs_Å": {"Ti–Ti": 3.79, "Ga–Ga": 3.79}, "lowest_mixture_of_other_formulas": [{"formula": "TiAl3", "space_group": "I4/mmm", "share_of_atoms": 0.5, "formation_energy_eV_per_atom": -0.44}, {"formula": "TiGa2Al", "space_group": "I-4m2", "share_of_atoms": 0.5, "formation_energy_eV_per_atom": -0.436, "structure_is_from": "OQMD"}], "energy_above_that_mixture_meV_per_atom": -2}, "notes_on_the_results": {"notes": ["The relaxed crystal is itself among the listed phases, one from OQMD.", "No lower state came from starting with parallel or opposed spins."]}, "run_times": {"relaxation_and_ground_state": ["The learned potential PET-MAD, first guess at the structure, which DFT may not use (4 atoms): 11 s on 4 vCPUs (Intel Xeon).", "r²SCAN single point, 7 runs: from 4 s (4 atoms, 512 k-points, spin-polarised, light settings) to 8 s (8 atoms, 256 k-points, spin-polarised, light settings) on 4 vCPUs, summing to 41 s.", "r²SCAN relaxation, 2 runs (4 atoms, 4 steps): 5 s (600 k-points) and 30 s (3,888 k-points) on 4 vCPUs (AMD EPYC).", "r²SCAN single point with band energies (4 atoms, 864 k-points, bands at 301 k-points): 3 s on 16 vCPUs (AMD EPYC).", "Together these used 6.6 vCPU-minutes."]}}